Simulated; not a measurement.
{"formula": "BaSb2B2O7", "space_group": "R32", "property": "refractive index and optical absorption", "method": {"name": "r²SCAN by independent particles, moved to HSE06's gap, without excitons, local fields, phonons or spin–orbit coupling", "program": "dft", "known_error": "In our tests on 54 crystals with direct gaps over 1.2 eV, it missed the refractive index measured below the gap by 3% on average, while Abbe numbers were about a quarter too high, and absorption near the edge was often only half the measured."}, "notes": ["If p, d or f levels of Sb form a band edge, spin–orbit coupling mixes them, which can shrink the spread between polarisations.", "The onsets share the error of HSE06's gap. In our tests on 31 oxides and halides of Zn, Cd, Ga, In, Ge, Sn or Sb, HSE06's gap was nearly always narrower than the measured one, by 0.55 eV on average.", "Coordinates of k are in the reciprocal axes of the conventional cell.", "The remaining notes are on the crystal's structure and ground state.", "The gap in r²SCAN is typically 20 to 30% too narrow, by our tests."], "caution": "Some of these results are doubtful; see the notes after them.", "structure": {"cell": {"a": 5.102, "c": 22.035}, "sites": [["Ba", "3a", 0, 0, 0], ["Sb", "6c", 0, 0, 0.209], ["B", "6c", 0, 0, 0.4337], ["O", "3b", 0, 0, 0.5], ["O", "18f", 0.0282, 0.5672, 0.0749]], "relaxed_in": "r²SCAN", "starting_structure": "a calculated one, made by putting other elements into a structure from the Materials Project or the Crystallography Open Database and relaxing it with the learned potential PET-OMat"}, "values": {"refractive_index_at_long_wavelengths": 1.99, "electronic_permittivity": 3.96, "refractive_index_at_589_nm": 2.06, "refractive_index_at_589_nm_by_polarisation": {"across c": 2.13, "along c": 1.91}, "birefringence_at_long_wavelengths": 0.172, "birefringence_at_589_nm": 0.219, "abbe_number": 19, "onset_of_direct_absorption_at_1_per_μm_eV": 4.14, "onset_above_band_gap_eV": 0.56, "onset_of_direct_absorption_at_10_per_μm_eV": 4.2, "direct_absorption_at_589_nm_per_μm": 0, "efficiency_of_an_ideal_solar_cell_0.5_μm_thick_by_direct_absorption_percent": 0.0}, "ground_state": {"method": "r²SCAN", "program": "dft", "energy_above_hull_meV_per_atom": 8, "magnetic_order": "none"}, "notes_on_the_results": {"notes": ["Every transition is moved up by 0.67 eV, which makes the least direct gap 4.14 eV, as in HSE06. The band gap in HSE06 is 3.59 eV, and without phonons nothing is absorbed between the two.", "The transition across r²SCAN's least direct gap, at a point near k = (0, 0, 0.2), is allowed: its Kane energy 2|p|²/m is 1.80 eV, as a mean over polarisations (2.7 across c and 0.00 along c). Another strong transition lies only 0.05 eV higher, and isn't counted.", "Some polarisation reaches 1 per μm at 4.14 eV, and at 4.54 eV all of them do, a spread of 0.40 eV. By axis, it is first reached at 4.14 eV across c and 4.54 eV along c.", "Up to 11 eV, the mean ε₂, smoothed, has peaks of 5.8 at 4.7 eV and 4.0 at 7.9 eV.", "Spin–orbit coupling, which is left out, narrows the least direct gap by 0.12 eV, and may move the onsets by as much."]}, "run_times": {"this_property": ["HSE06 single point with band energies (12 atoms, 64 k-points, bands at 5 k-points): 26 s on 16 vCPUs (Intel Xeon Platinum 8259CL).", "r²SCAN single point with independent-particle optics, 2 runs (12 atoms, 108 k-points): 12 s (1 k-point for the optics, 25 empty bands) and 6.7 min (42 empty bands) on 4 vCPUs (AMD EPYC).", "Together these used 35 vCPU-minutes."]}}